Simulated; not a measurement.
{"formula": "PdCu4Au3", "space_group": "Pmma", "property": "plasma frequency and Fermi velocity", "method": {"name": "r²SCAN", "program": "The DFT code and BoltzTraP2 26.3.1", "known_error": "In our tests on 28 metals, its plasma frequencies missed the measured ones by 13% in the median and were mostly too high, most of all in the magnets Fe and FeSn, at 1.7 and 2.6 times the measured."}, "notes": ["BoltzTraP2 interpolated the bands from 2760 irreducible k-points. The sums over the Fermi surface are at 300 K, without spin–orbit coupling. The plasma frequency is Drude's, unscreened. All electrons are taken to have one mean free path λ, which isn't calculated. Correlations that make electrons heavier are left out."], "values": {"plasma_frequency_eV": 6.81, "rms_fermi_velocity_1e5_m_per_s": 9.85, "resistivity_times_mean_free_path_1e-16_ohm_m2": 10.7, "lowest_plasma_frequency_eV": 6.06, "highest_plasma_frequency_eV": 7.19, "resistivity_times_mean_free_path_along_best_axis_1e-16_ohm_m2": 9.68, "resistivity_times_mean_free_path_along_worst_axis_1e-16_ohm_m2": 13.4}, "structure": {"cell": {"a": 8.894, "b": 5.634, "c": 4.528}, "sites": [["Pd", "2a", 0, 0, 0], ["Cu", "4h", 0, 0.2456, 0.5], ["Cu", "4k", 0.25, 0.2452, 0.1029], ["Au", "2b", 0, 0.5, 0], ["Au", "2e", 0.25, 0, 0.5998], ["Au", "2f", 0.25, 0.5, 0.5934]], "relaxed_in": "r²SCAN", "starting_structure": "a calculated one from the Alexandria database"}, "ground_state": {"method": "r²SCAN", "program": "dft", "energy_above_hull_meV_per_atom": 11, "magnetic_order": "none"}, "notes_on_the_results": {"notes": ["The plasma frequency is 7.19 eV along a, 7.13 along c and 6.06 along b, with a root mean square of 6.81. On their own k-mesh, these sums have 0.26 states per eV and atom at the Fermi level.", "The resistivity times λ is 9.68 × 10⁻¹⁶ Ω m² along c, 9.74 along a and 13.4 along b, with a harmonic mean of 10.7."]}, "run_times": {"this_property": ["r²SCAN single point with band energies, 14 runs (16 atoms, 180 k-points): from 12 s (bands at 69 k-points) to 1.8 min (bands at 320 k-points) on 16 vCPUs, summing to 9.9 min.", "BoltzTraP2, band interpolation and Boltzmann transport, 5 runs (16 atoms, 8 bands): from 8 s (69 irreducible k-points) to 81 s (2,760 irreducible k-points) on 4 vCPUs (AMD EPYC), summing to 2.3 min.", "Together these used 2.8 vCPU-hours."]}}